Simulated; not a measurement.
{"formula": "Sc4Ti3O12", "space_group": "P1", "property": "Bader charges", "method": {"name": "r²SCAN, with Bader's analysis of the density", "program": "our DFT code", "known_error": "In our tests on over 100 crystals, our DFT code's and VASP's mean charges of an element differed by 0.01 e in the median, and by about 0.3 e at most, in perchlorates, where our DFT code's match a calculation with all the electrons."}, "notes": ["Sites are numbered by element in the order of the structure's list, and are given only where an element's atoms differ by 0.05 e or more.", "A Bader charge is not an oxidation state: in a salt it's usually smaller, and in an alloy it also counts how the atoms share the space.", "Our own script averages the atoms' charges, and gives any maximum of the density on a bond between two like atoms of a non-metal or metalloid to those atoms.", "The remaining notes are on the crystal's structure and ground state.", "In a wide-gap oxide of Ti, V, Nb, Ta, Mo or W, the gap in r²SCAN is typically 0 to 15% below the measured edge of absorption, by our tests."], "structure": {"cell": {"a": 5.9, "b": 5.964, "c": 6.047, "alpha": 99.46, "beta": 99.46, "gamma": 99.23}, "sites": [["Sc", "1a", 0, 0, 0], ["Sc", "1a", 0.0885, 0.5581, 0.2518], ["Sc", "1a", 0.5379, 0.2988, 0.193], ["Sc", "1a", 0.6964, 0.826, 0.4801], ["Ti", "1a", 0.237, 0.0824, 0.5354], ["Ti", "1a", 0.3799, 0.6953, 0.8724], ["Ti", "1a", 0.7577, 0.3969, 0.7302], ["O", "1a", 0.0671, 0.5955, 0.8984], ["O", "1a", 0.2057, 0.261, 0.2992], ["O", "1a", 0.3012, 0.7737, 0.5581], ["O", "1a", 0.3524, 0.9964, 0.9846], ["O", "1a", 0.4299, 0.3697, 0.7609], ["O", "1a", 0.4641, 0.6295, 0.1807], ["O", "1a", 0.5731, 0.126, 0.4758], ["O", "1a", 0.7016, 0.7491, 0.8108], ["O", "1a", 0.8083, 0.2817, 0.022], ["O", "1a", 0.8169, 0.5037, 0.4577], ["O", "1a", 0.9669, 0.8691, 0.286], ["O", "1a", 0.987, 0.1101, 0.6848]], "relaxed_in": "r²SCAN", "starting_structure": "a calculated one from the Alexandria database"}, "values": {"mean_charges_e": {"Sc": 2.11, "Ti": 2.35, "O": -1.29}, "charges_of_unlike_sites_e": {"O1": -1.25, "O2": -1.3, "O3": -1.29, "O4": -1.27, "O5": -1.23, "O6": -1.33, "O7": -1.29, "O8": -1.3, "O9": -1.32, "O10": -1.3, "O11": -1.33, "O12": -1.27}, "mean_basin_volumes_Å3": {"Sc": 8.3, "Ti": 7.0, "O": 12.4}}, "ground_state": {"method": "r²SCAN", "program": "our DFT code", "energy_above_hull_meV_per_atom": 16, "magnetic_order": "none"}, "run_times": {"this_property": ["Our DFT code, r²SCAN single point with Bader charges (19 atoms, 210 k-points): 24 s on 16 vCPUs (AMD EPYC)."]}}